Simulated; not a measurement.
{"formula": "YCo2Ga2", "space_group": "P4/nmm", "property": "a calculation that gave no result", "of": {"calculation": "the spins' linear response", "settings": {"transition": "Néel", "functional": "r2SCAN"}}, "method": {"name": "the spins' linear response, for the crystal as relaxed in r²SCAN", "program": "dft"}, "notes": ["The remaining notes are on the crystal's structure and ground state.", "r²SCAN puts the magnetic metals Cr, Fe and Co too low in energy beside many of their compounds, so one that has been made can seem unstable, most of all where that element is among its competing phases.", "r²SCAN can give a metal moments that are too large, or that the real one lacks, and can choose the wrong order."], "caution": "The crystal's structure or ground state is in some doubt; see the notes after the results.", "structure": {"origin_choice": 2, "cell": {"a": 4.115, "c": 9.441}, "sites": [["Y", "2c", 0.25, 0.25, 0.2389], ["Co", "2a", 0.75, 0.25, 0], ["Co", "2c", 0.25, 0.25, 0.6267], ["Ga", "2b", 0.75, 0.25, 0.5], ["Ga", "2c", 0.25, 0.25, 0.8746]], "relaxed_in": "r²SCAN", "starting_structure": "a calculated one from the Alexandria database"}, "ground_state": {"method": "r²SCAN", "program": "dft", "energy_above_hull_meV_per_atom": 146, "magnetic_order": "antiferromagnetic"}, "notes_on_the_results": {"notes": ["The calculation in r²SCAN gave no ordering temperature. The response couldn't be completed, as happens where a moment dies on the finer mesh or the state is unstable, so there are no values.", "The remaining notes are on the crystal's structure and ground state.", "Another structure of this formula, one from OQMD in space group I4/mmm, lies 52 meV per atom below the crystal."]}, "run_times": {"this_calculation": ["r²SCAN single point (10 atoms, 100 k-points, spin-polarised, light settings): 35 s on 4 vCPUs (Intel Xeon).", "r²SCAN single point with exchange couplings, stopped by an error (10 atoms, 576 k-points, spin-polarised): 6.5 min on 16 vCPUs (Intel Xeon).", "Together these used 1.8 vCPU-hours."]}}